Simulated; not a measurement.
{"formula": "PbS", "space_group": "Fm-3m", "property": "relaxed structure and ground state", "method": {"name": "BLYP", "program": "dft", "in_general": "The crystal is relaxed with density functional theory in a plane-wave PAW code, using BLYP, a GGA functional, with spin. DFT starts from a learned potential's guess (PET-MAD or PET-OMat) where that lies near the starting structure, and from the starting structure too where the guess goes far. A few collinear magnetic orders are tried wherever a moment survives, and the relaxation keeps the starting symmetry unless such an order lowers it. All this is at 0 K, for perfectly ordered crystals, without zero-point energy, spin–orbit coupling, a Hubbard U or long-range dispersion forces.", "caveats": ["Spin–orbit coupling, which is left out, may narrow or close this gap. In our tests on 186 insulators with lead, pooled over methods from PBE and r²SCAN to hybrids and G₀W₀, it took 0.3 eV off the gap in the median, and up to 1.4."]}, "values": {"volume_Å3_per_atom": 28.89, "density_g_per_cm3": 6.88, "formation_energy_eV_per_atom": -0.609, "band_gap_eV": 0.78, "least_direct_gap_eV": 0.78, "magnetic_order": "none"}, "structure": {"cell": {"a": 6.137}, "sites": [["Pb", "4a", 0, 0, 0], ["S", "4b", 0.5, 0.5, 0.5]], "relaxed_in": "BLYP", "starting_structure": "a measured one from the Crystallography Open Database", "before_relaxation": {"space_group": "Fm-3m", "cell": {"a": 5.93}, "sites": [["Pb", "4a", 0, 0, 0], ["S", "4b", 0.5, 0.5, 0.5]]}}, "measured": ["Measured at 250 K: a = 5.930 Å (Noda et al., Acta Crystallographica C, 1987; COD 9013402). The relaxed volume is 10.8% larger."], "notes_on_the_results": {"notes": ["Relaxed PbS: space group Fm-3m, 2 atoms in the primitive cell, 28.89 Å³ per atom, 6.88 g/cm³", "Neighbours: Pb has 6 S at 3.07 Å [PbS₆ octahedron]. S has 6 Pb at 3.07 Å.", "Formation energy: −0.609 eV per atom, from fcc Pb (space group Fm-3m) and orthorhombic S₈ (space group Fddd).", "Magnetism: no moments survive from a start with parallel spins.", "Band gap (BLYP): 0.78 eV, direct, at L. Spin–orbit coupling, which is left out, may narrow or close this gap. In our tests on 186 insulators with lead, pooled over methods from PBE and r²SCAN to hybrids and G₀W₀, it took 0.3 eV off the gap in the median, and up to 1.4."]}, "run_times": {"this_calculation": ["BLYP single point (2 atoms, 6×6×6 k-mesh, spin-polarised): 1 s on 4 vCPUs (Intel Xeon).", "BLYP relaxation, 2 runs (2 atoms): 3 s (7×7×7 k-mesh, 6 steps) and 7 s (9×9×9 k-mesh, 4 steps) on 4 vCPUs (Intel Xeon).", "BLYP single point with band energies, 2 runs (2 atoms, 6×6×6 k-mesh): 1 s (bands at 46 k-points) and 1 s (bands at 3 k-points) on 4 vCPUs (Intel Xeon).", "Together these used 52 vCPU-seconds."]}}